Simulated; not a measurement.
{"formula": "Na2Ti3Cl8", "space_group": "C2/m", "property": "band gap and magnetic moments under pressure", "method": {"name": "r²SCAN+U (U = 1.4 eV on Ti), from cells of slightly less and more volume with the shape and atoms relaxed, at 0 K", "program": "dft", "known_error": "In our tests of r²SCAN on nine mostly stiff crystals without moments, the gap's dE/d ln V was on average 1.0 eV from the measured one and its dE/dP 7 meV per GPa, though a soft crystal's error per GPa can be many times that, and those tests say nothing of a magnet's slopes."}, "notes": ["The remaining notes are on the crystal's structure and ground state.", "In our tests on five chlorides and bromides, the gap in r²SCAN with a U was up to 1.5 eV too narrow.", "r²SCAN+U can choose the wrong magnetic order, or give one to a crystal that really has none.", "With a U, an order of the d orbitals can distort a crystal far more than it really does."], "caution": "The crystal's structure or ground state is in some doubt; see the notes after the results.", "values": {"gap_slope_with_pressure_meV_per_GPa": -86.6, "gap_slope_with_log_volume_eV": 2.14, "least_direct_gap_slope_with_log_volume_eV": 1.89, "log_moment_slope_with_log_volume": 0.09, "hydrostatic_bulk_modulus_GPa": 24.7}, "structure": {"cell": {"a": 12.965, "b": 7.516, "c": 7.844, "beta": 123.5}, "sites": [["Na", "4i", 0.3413, 0, 0.5264], ["Ti", "2a", 0, 0, 0], ["Ti", "4e", 0.25, 0.25, 0], ["Cl", "4i", 0.0959, 0, 0.786], ["Cl", "4i", 0.3994, 0, 0.2213], ["Cl", "8j", 0.1605, 0.2384, 0.2216]], "relaxed_in": "r²SCAN+U (U = 1.4 eV on Ti)", "starting_structure": "a measured one from the Crystallography Open Database"}, "ground_state": {"method": "r²SCAN+U", "program": "dft", "energy_above_hull_meV_per_atom": 3, "band_gap_eV": 2.08, "magnetic_order": "ferrimagnetic", "kind_of_order_is_decided_in_this_method": false}, "notes_on_the_results": {"notes": ["With 2% less and more volume (steps of 0.02 in ln V), and the shape and atoms relaxed, in the same magnetic order, the pressure changes by +0.52 and −0.47 GPa, which is a bulk modulus of 24.7 GPa. Each 1% of volume changes a by 0.35%, b by 0.33% and c by 0.33%, and the angles too.", "The r²SCAN+U gap changes by −43 meV when squeezed and by +42 meV when stretched, so dE/d ln V is 2.14 eV and dE/dP is −86.6 meV per GPa.", "The least direct gap changes by −38 meV when squeezed and by +37 meV when stretched, so its dE/d ln V is 1.89 eV and its dE/dP is −76.4 meV per GPa.", "The integral of the spin density's size, which is 0.46 μB per atom, changes by −0.18% when squeezed and by +0.17% when stretched, so d ln m/d ln V is 0.09. The net moment doesn't change.", "The remaining notes are on the crystal's structure and ground state.", "The crystal's structure is within 0.1 Å of space group R-3m.", "The crystal's relaxation began in space group R-3m with 13 atoms in the primitive cell, and didn't keep that symmetry.", "The magnetic order is undecided, since the lowest states are too close to rank with confidence."]}, "run_times": {"this_property": ["r²SCAN+U relaxation in a fixed cell, 9 runs (13 atoms, 5×5×5 k-mesh, spin-polarised): from 25 s (1 step) to 47 s (4 steps) on 16 vCPUs (AMD EPYC), summing to 4.9 min.", "r²SCAN+U single point with band energies, 3 runs (13 atoms, 5×5×5 k-mesh, spin-polarised): from 17 s (bands at 26 k-points) to 36 s (bands at 49 k-points) on 16 vCPUs (AMD EPYC), summing to 70 s.", "Together these used 97 vCPU-minutes."]}}